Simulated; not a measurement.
{"film": "amorphous In–Zn oxide (In:Zn = 1:3)", "defect": "one added H", "method": "Plane-wave PAW DFT in VASP 6.6.1, with the potentials In_d, Ga_d_GW, Zn, O and H, at 450 eV, in a periodic amorphous cell of about 72 metal atoms, made self-consistent at the one k-point (¼, ¼, ¼). Each run begins with a rough one in PBEsol, which in a charged cell gives a BRMIX warning, as it starts from neutral atoms. Every run is a single point at a structure that r²SCAN relaxed in our DFT code, in a cell that a learned potential had quenched. A defect's structure is a minimum from a search about one site. It needn't be the lowest there, nor its charge the stable one. The cell has one defect for about 100 O, and a uniform background cancels any charge. Its O are matched to the perfect film's by the least movement, which also names any vacant site, and a distance from the defect is from the nearest of that site and its H. r²SCAN and LAK are meta-GGAs, and HSE06 is a screened hybrid. A hyperfine coupling, as ESR or ENDOR sees it, is between the cell's one unpaired electron and a nucleus, with the atoms at rest, scalar relativity and no spin–orbit coupling. It has an isotropic (Fermi contact) part and a dipolar one, and its principal values include both. The core's polarisation is included for O, and left out for the metals. The nuclear g-factors are 5.586 for ¹H, −0.758 for ¹⁷O, 1.231 for ¹¹⁵In, 1.344 for ⁶⁹Ga and 0.350 for ⁶⁷Zn, from PySCF's table. An atom's spin is that within its own sphere, so the atoms' spins add up to less than one, and H's small sphere holds only about 37% of a neutral H atom's. The spread is the share of the atoms over which the spin lies, by the participation ratio of their spins' sizes. The pattern's standard deviation is that in field of all the ESR lines together, resolved splittings included, from the couplings of all the cell's In, Ga and H, taken as those isotopes, over all directions, at a g of 2 and in a much greater field. It isn't one line's width, and where one nucleus gives most of it, ESR may see separate lines. In, Ga and Zn count as bonded to O within 2.65, 2.35 and 2.5 Å, and to H within 2.45, 2.2 and 2.25, and H to O within 1.3.", "film's_making": "The film is modelled by 7 cubic, periodic and stoichiometric cells of 153 atoms, with no surface and no hydrogen of their own. A learned potential cooled each from a melt, at 30 K/ps from 1,900 to 700 K, at no pressure. Most compositions were cooled more slowly, but those like this one then tend to crystallise. 3 more of this film's cells were dropped for beginning to crystallise. r²SCAN relaxed the cells to zero pressure, though a cube keeps a shear stress of about 1 GPa, and aged them: it put a vacancy (neutral, and +2) or a proton at each O, or a hydride beside each metal atom, relaxed, undid that and relaxed again, and kept any form that was over 0.04 eV lower with no O–O or metal–metal bond. A wider search can still find lower ones. A sputtered or ALD film isn't made so, and its structure may differ.", "known_errors": "Such a form is almost never the stable one, and many sites have none. Of about 2,100, 99% lay over the mean of the two neighbouring charges in HSE06, and a neutral H atom by 1.7 to 3.2 eV. In eight small radicals in r²SCAN, each element's largest principal values were on average within 3% of those of PySCF with all electrons. In another, whose spin lies in a p orbital of O, r²SCAN's isotropic part there was 50% too large, and HSE06's 4%. At a Zn with spin in its d shell, the core's term that is left out can exceed the isotropic coupling. In six defects' cells in r²SCAN, four k-points moved the largest isotropic coupling by at most 3%, though in three the gap closed, so a larger cell, which wasn't tried, might not hold the electron so. LAK's and HSE06's values are at r²SCAN's structure, and would differ at their own. No second code has repeated a film.", "lab_check": "Against the largest principal values at ten nuclei, of interstitial Zn in ZnSe, H in CaF₂, muonium in MgO and the radicals ZnH, GaO and InO, HSE06's median miss was 5%, with eight within 30%, which passes our bars of 15% and three quarters. r²SCAN's was 5%, and LAK's 6%. But the only Ga and In among them, in GaO and InO, were 46 and 68% too small in HSE06, 30 and 44% in r²SCAN, and 10 and 12% in LAK. We found no measured coupling of a vacancy, or in a film.", "series": "Hyperfine couplings: added H atoms in amorphous In–Zn oxide (In:Zn = 1:3)", "cell": {"name": "cell 4, site 100", "atoms_with_no_defect": "In18 Zn54 O81", "side_Å": 12.36, "film's_density_g/cm³": 6.03}, "charge": "0", "hydrogen_is": "H on metal", "electrons": "one fewer than O²⁻, OH⁻, H⁻ and H₂ need, as with a neutral H atom or a hole on O", "energy_over_the_mean_of_the_two_neighbouring_charges'_forms_(at_−1,_the_one_that_was_searched_as_H⁻_on_metal)_in_HSE06_in_dft,_which_is_positive_if_this_form_is_never_the_stable_one_eV": 2.03, "spin's_spread": {"r²SCAN": 0.031, "LAK": 0.031, "HSE06": 0.027}, "atom_with_the_most_spin_in_its_sphere": {"r²SCAN": "H 153", "LAK": "H 153", "HSE06": "H 153"}, "nuclei,_which_are_any_H_and_the_atoms_with_the_most_spin_or_contact_density": [{"nucleus": "¹H of atom 153", "neighbours_(and_how_many_O_each_metal_has)": "Zn at 1.89 Å (5 O), Zn at 2.18 Å (4 O); nearest O at 2.19 and 2.48 Å", "spin_in_s,_p_and_d": {"r²SCAN": "0.278 0.001 0.000", "LAK": "0.280 0.001 0.000", "HSE06": "0.294 0.000 0.000"}, "isotropic_coupling_MHz": {"r²SCAN": 1071, "LAK": 1071, "HSE06": 1116}, "principal_values_MHz": {"r²SCAN": [1066, 1072, 1074], "LAK": [1067, 1072, 1075], "HSE06": [1111, 1117, 1120]}}, {"nucleus": "¹⁷O of atom 100", "neighbours_(and_how_many_O_each_metal_has)": "Zn at 1.96 Å (4 O), Zn at 2.01 Å (4 O), Zn at 2.12 Å (5 O), In at 2.21 Å (6 O); H at 2.19 Å", "from_the_defect_Å": 2.19, "in_the_perfect_film": "Zn at 1.97 Å (4 O), Zn at 1.99 Å (4 O), Zn at 2.06 Å (5 O), In at 2.22 Å (6 O)", "moved_from_there_Å": 0.1, "spin_in_s,_p_and_d": {"r²SCAN": "0.007 0.132 0.000", "LAK": "0.008 0.146 0.000", "HSE06": "0.008 0.131 0.000"}, "isotropic_coupling_MHz": {"r²SCAN": -61, "LAK": -67, "HSE06": -62}, "principal_values_MHz": {"r²SCAN": [-36, -36, -111], "LAK": [-41, -41, -119], "HSE06": [-36, -36, -112]}}, {"nucleus": "¹⁷O of atom 135", "neighbours_(and_how_many_O_each_metal_has)": "Zn at 2.03 Å (4 O), In at 2.11 Å (5 O), Zn at 2.12 Å (4 O), Zn at 2.18 Å (5 O)", "from_the_defect_Å": 2.48, "in_the_perfect_film": "Zn at 2.02 Å (4 O), In at 2.12 Å (5 O), Zn at 2.14 Å (5 O), Zn at 2.17 Å (4 O)", "moved_from_there_Å": 0.11, "spin_in_s,_p_and_d": {"r²SCAN": "0.003 0.062 0.000", "LAK": "0.003 0.064 0.000", "HSE06": "0.003 0.059 0.000"}, "isotropic_coupling_MHz": {"r²SCAN": -23.7, "HSE06": -24.5}, "principal_values_MHz": {"r²SCAN": [-11.5, -11.8, -47.8], "LAK": [-15.2, -15.6, -50.4], "HSE06": [-12.6, -13.0, -47.8]}}, {"nucleus": "⁶⁷Zn of atom 18", "neighbours": "O at 2.08, 2.09, 2.12, 2.12 and 2.18 Å; H at 1.89 Å; nearest metal Zn at 2.82 Å", "from_the_defect_Å": 1.89, "in_the_perfect_film": "O at 2.06, 2.07, 2.08, 2.14 and 2.14 Å; nearest metal Zn at 2.84 Å", "moved_from_there_Å": 0.06, "spin_in_s,_p_and_d": {"r²SCAN": "-0.006 0.003 0.034", "LAK": "-0.006 0.002 0.035", "HSE06": "-0.004 0.005 0.028"}, "isotropic_coupling_MHz": {"r²SCAN": -26.9, "LAK": -26.1, "HSE06": -20.9}, "principal_values_MHz": {"r²SCAN": [-16.1, -31.3, -33.2], "LAK": [-15.2, -30.6, -32.6], "HSE06": [-10.6, -25.2, -27.0]}}, {"nucleus": "⁶⁷Zn of atom 49", "neighbours": "O at 1.96, 1.98, 1.99 and 2.05 Å; nearest metal Zn at 2.86 Å", "from_the_defect_Å": 3.84, "in_the_perfect_film": "O at 1.97, 1.98, 1.99 and 2.07 Å; nearest metal Zn at 2.85 Å", "moved_from_there_Å": 0.06, "spin_in_s,_p_and_d": {"r²SCAN": "0.000 0.003 0.005", "LAK": "0.000 0.003 0.006", "HSE06": "0.000 0.003 0.003"}, "isotropic_coupling_MHz": {"r²SCAN": 0.3, "LAK": -0.6, "HSE06": 0.9}, "principal_values_MHz": {"r²SCAN": [-0.7, -1.2, 2.7], "LAK": [-1.7, 2.0, -2.2], "HSE06": [0.0, -0.3, 2.9]}}, {"nucleus": "¹¹⁵In of atom 10", "neighbours": "O at 2.19, 2.19, 2.20, 2.21, 2.29 and 2.30 Å; nearest metal Zn at 2.85 Å", "from_the_defect_Å": 3.41, "in_the_perfect_film": "O at 2.19, 2.19, 2.20, 2.22, 2.29 and 2.30 Å; nearest metal Zn at 2.85 Å", "moved_from_there_Å": 0.02, "spin_in_s,_p_and_d": {"r²SCAN": "-0.002 -0.001 0.000", "LAK": "-0.002 -0.001 0.000", "HSE06": "-0.002 -0.001 0.000"}, "isotropic_coupling_MHz": {"r²SCAN": -47.3, "LAK": -52.4, "HSE06": -40.9}, "principal_values_MHz": {"r²SCAN": [-46.3, -47.3, -48.2], "LAK": [-51.1, -52.6, -53.3], "HSE06": [-40.2, -40.9, -41.8]}}, {"nucleus": "¹¹⁵In of atom 4", "neighbours": "O at 2.07, 2.11, 2.12, 2.17 and 2.17 Å; nearest metal Zn at 2.95 Å", "from_the_defect_Å": 3.2, "in_the_perfect_film": "O at 2.07, 2.12, 2.12, 2.16 and 2.18 Å; nearest metal Zn at 2.95 Å", "moved_from_there_Å": 0.01, "spin_in_s,_p_and_d": {"r²SCAN": "-0.001 -0.001 0.000", "LAK": "-0.001 -0.001 0.000", "HSE06": "-0.001 -0.001 0.000"}, "isotropic_coupling_MHz": {"r²SCAN": -29.5, "LAK": -31.7, "HSE06": -25.2}, "principal_values_MHz": {"r²SCAN": [-29.0, -29.1, -30.4], "LAK": [-31.0, -31.3, -33.0], "HSE06": [-24.8, -24.9, -26.0]}}, {"nucleus": "⁶⁷Zn of atom 63", "neighbours": "O at 1.94, 1.99, 2.01 and 2.09 Å; H at 2.18 Å; nearest metal Zn at 2.69 Å", "from_the_defect_Å": 2.18, "in_the_perfect_film": "O at 1.94, 1.98, 1.99 and 2.08 Å; nearest metal Zn at 2.69 Å", "moved_from_there_Å": 0.03, "spin_in_s,_p_and_d": {"r²SCAN": "-0.006 -0.005 0.013", "LAK": "-0.006 -0.005 0.013", "HSE06": "-0.006 -0.004 0.011"}, "isotropic_coupling_MHz": {"r²SCAN": -26.0, "LAK": -24.7, "HSE06": -24.7}, "principal_values_MHz": {"r²SCAN": [-23.6, -25.6, -28.7], "LAK": [-22.2, -24.4, -27.4], "HSE06": [-22.6, -24.6, -27.0]}}], "ESR_pattern's_standard_deviation_mT": {"whole": {"r²SCAN": 20.0, "LAK": 20.2, "HSE06": 20.6}, "without_the_nucleus_that_adds_most": {"r²SCAN": 5.9, "LAK": 6.4, "HSE06": 5.1}}, "run_times": ["r²SCAN single point with spin, and hyperfine couplings, in VASP (154 atoms): 1,587 s on 16 vCPUs (Intel Xeon).", "LAK single point with spin, and hyperfine couplings, in VASP (154 atoms): 1,059 s on 16 vCPUs (Intel Xeon).", "HSE06 single point with spin, and hyperfine couplings, in VASP (154 atoms): 2,815 s on 32 vCPUs (AMD EPYC)."]}